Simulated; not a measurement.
{"formula": "CaF", "space_group": "P4/nmm", "property": "electric field gradients and quadrupole couplings", "method": {"name": "r²SCAN+rVV10", "program": "dft", "known_error": "In our tests on 74 crystals, 83 quadrupole couplings of various elements lay typically 10% from the measured ones, and within 25% four times in five, though small ones can be far off."}, "notes": ["The gradients are for atoms at rest. Vzz is the tensor's principal value of largest size. A coupling is the size of eQVzz/h, for the isotope's tabulated quadrupole moment Q (Stone, IAEA, INDC(NDS)-0833, 2021)."], "caution": "Some of these results are doubtful; see the notes after them.", "structure": {"origin_choice": 2, "cell": {"a": 3.872, "c": 5.697}, "sites": [["Ca", "2c", 0.25, 0.25, 0.2256], ["F", "2a", 0.75, 0.25, 0]], "relaxed_in": "r²SCAN+rVV10", "starting_structure": "a calculated one from the Alexandria database"}, "values": {"sites": {"Ca": {"Vzz_1e21_V_per_m2": -1.69, "asymmetry": 0.0, "Vzz_axis": "along c", "isotope": "43Ca", "quadrupole_coupling_size_MHz": 1.67, "highest_NQR_line_MHz": 0.358}, "F": {"Vzz_1e21_V_per_m2": 0.74, "asymmetry": 0.0}}}, "ground_state": {"method": "r²SCAN+rVV10", "program": "dft", "energy_above_hull_meV_per_atom": 45, "magnetic_order": "none"}, "notes_on_the_results": {"notes": ["At F, a coarser mesh of k-points may change the gradient by up to a quarter, or by 0.04 × 10²¹ V/m² where it is small."]}, "run_times": {"this_property": ["r²SCAN+rVV10 single point with electric field gradients, 2 runs (4 atoms): 6 s (4,500 k-points) and 10 s (11,700 k-points) on 16 vCPUs (AMD EPYC)."]}}